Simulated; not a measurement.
{"formula": "ZrO2", "space_group": "P4_2/nmc", "property": "a dopant's or impurity's charge states, levels and formation energy", "of": {"defect": "B on O's site"}, "series": ["Guests on O's site in ZrO2 (P4_2/nmc)", "B on O's site in different crystals"], "results": {"r²SCAN": {"method": {"name": "r²SCAN supercell at one k-point, searched from several starting structures in PBEsol, corrected for its size, and set against HSE06's band edges, with the energies of the states that are stable or nearly so from a larger supercell of 144 atoms", "program": "VASP 6.6.1 for the supercells and the alignment of the band edges, and our DFT code for the host's permittivities, gap in HSE06 and competing phases, with our own scripts for the search, the relaxations and the size correction", "known_error": "As it's run here, against 16 measured levels of s and p elements on a site (12 in Si or Ge), this method was 0.09 eV off on average, or 7% of the gap (34% at worst), where guessing mid-gap is 31% off. That passed our mark. It gave no value for 2 more. The tests of the method as it's run here weren't blind: the calculation, and our rules for which values count, were refined after results on those cases had been seen, though nothing was fitted to them. Formation energies were checked only for 8 interstitial 3d metals in Si, and were 0.43 eV (16%) from measured ones on average, and mostly too low.", "formation_energies": "They are VASP's, all lowered by 0.33 eV, which is our DFT code's difference from it on single points at a charge of +5, each with its own elements. That is because VASP's PAW files here are lighter. At a charge of −3 the shifted energy still lies about 0.14 eV below our DFT code's. The codes' difference can change with the guest's valence and bonds, so at another charge most of that shift may not apply."}, "values": {"host_band_gap_in_HSE06_eV": 5.71, "stable_charges": [5, -3], "transition_levels": [{"charges": "+5/-3", "above_valence_band_eV": 4.42, "below_conduction_band_eV": 1.29}], "formation_energy_with_fermi_level_at_valence_band_top_eV": {"+5": -17.77, "+4": -12.89, "+2": -3.53, "+1": 0.75, "0": 4.8, "-1": 9.34, "-2": 13.85, "-3": 17.59}, "formation_energy_with_fermi_level_in_mid_gap_eV": -3.5, "growth_for_these_energies": {"favours_the_defect": "most", "chemical_potentials_from_elements_at_0_K_eV": {"B": -1.35, "O": -5.34}, "in_equilibrium_with": ["solid ZrB₂ from the Materials Project"]}, "capture_of_a_carrier": {"charge_before": 4, "captures": "hole", "zero_phonon_line_eV": 4.88, "relaxation_energy_eV": 1.3, "mean_phonon_energy_meV": 51, "huang_rhys_factor": 25.3, "classical_barrier_to_nonradiative_capture_eV": 2.47, "emission_peak_if_radiative_eV": 3.58, "emission_width_at_300_K_eV": 0.7}}, "bader_charges": {"method": "Bader's partition of r²SCAN's density in our DFT code, on VASP's structures and spins, in units of e. They are usually much smaller than formal charges.", "by_the_cell's_charge": {"+5": {"guest": 2.42, "atom_that_it_replaces": -1.35, "nearest_neighbours": [{"element": "O", "count": 4, "mean_charge": -1.48, "in_the_perfect_crystal": -1.35}]}, "−3": {"guest": -1.73, "atom_that_it_replaces": -1.35, "nearest_neighbours": [{"element": "Zr", "count": 4, "mean_charge": 2.34, "in_the_perfect_crystal": 2.7}]}}}, "second_code": {"method": "Our DFT code repeated the stable states in r²SCAN as single points on VASP's structures and spins, with its own PAW files and its own energies of the elements. It then searched each for a lower electronic state, with the spin free and the atoms held. The structures, the band edges, any change in a larger supercell and any hydrogen-like estimate are taken from the first calculation, so those aren't checked.", "levels_above_valence_band": {"(+5/−3)": {"VASP_eV": 4.42, "dft_eV": 4.44, "difference_as_percent_of_the_gap": 0.3}}, "formation_energy_from_the_elements_in_mid_gap": {"dft_eV": 0.48, "difference_as_percent": -40.5}, "search_by_charge": {"+5": "It found no state more than 0.05 eV lower.", "−3": "It found no state more than 0.05 eV lower."}}}, "HSE06": {"method": {"name": "HSE06 supercell at one k-point, with the atoms relaxed from where r²SCAN left them after a search in PBEsol, and corrected for its size, with r²SCAN's changes of energy in a larger supercell of 144 atoms", "program": "Our DFT code, after the semilocal runs in VASP 6.6.1, with our own scripts for the search, the relaxations and the size correction", "known_error": "As it's run here, against 18 measured levels of s and p elements on a site (13 in Si or Ge), this method was 0.08 eV off on average, or 9% of the gap (36% at worst), and mostly too high, where guessing mid-gap is 32% off. That passed our mark. The tests of the method as it's run here weren't blind: the calculation, and our rules for which values count, were refined after results on those cases had been seen, though nothing was fitted to them."}, "values": {"host_band_gap_eV": 5.71, "stable_charges": [5, -3], "transition_levels": [{"charges": "+5/-3", "above_valence_band_eV": 4.52, "below_conduction_band_eV": 1.19}]}}, "DD-RSH-CAM": {"method": {"name": "DD-RSH-CAM supercell at one k-point, with the atoms relaxed from where r²SCAN left them after a search in PBEsol, and corrected for its size, with r²SCAN's changes of energy in a larger supercell of 144 atoms", "program": "Our DFT code, after the semilocal runs in VASP 6.6.1, with our own scripts for the search, the relaxations and the size correction", "known_error": "As it's run here, against 16 measured levels of s and p elements on a site (13 in Si or Ge), this method was 0.10 eV off on average, or 10% of the gap (42% at worst), and mostly too high, where guessing mid-gap is 31% off. That passed our mark. It gave no value for 2 more. The tests of the method as it's run here weren't blind: the calculation, and our rules for which values count, were refined after results on those cases had been seen, though nothing was fitted to them."}, "values": {"host_band_gap_eV": 6.64, "stable_charges": [5, -3], "transition_levels": [{"charges": "+5/-3", "above_valence_band_eV": 5.16, "below_conduction_band_eV": 1.48}]}}}, "formation_energy_from_the_elements_in_mid_gap": {"about": "The guest comes from its element at 0 K, and any atom that it replaces returns to its own, so no compound limits their chemical potentials. The Fermi level is in the middle of HSE06's gap, and each method has its own lowest charge there. The elements have r²SCAN's structures and magnetic orders in each method, but for weak moments and moves worth under 0.05 eV, and any change that r²SCAN found in a larger supercell is added in each. Unless it's noted otherwise, the r²SCAN and rev-vdW-DF2 values are VASP's, shifted by our DFT code's difference from it on single points in r²SCAN. The HSE06 value comes from the same code and supercells as its levels, with no dispersion forces. The rev-vdW-DF2 value comes from single points in VASP on r²SCAN's structures and spins, at each charge within 0.5 eV of the lowest in r²SCAN. HSE06's and rev-vdW-DF2's formation energies haven't been checked against measurements. The shift of VASP's values is 0.33 eV downwards.", "r²SCAN": {"program": "VASP, shifted towards our DFT code", "charge": 5, "energy_eV": 0.48}, "HSE06": {"program": "our DFT code", "charge": 5, "energy_eV": -0.2, "by_charge_with_fermi_level_at_valence_band_top_eV": {"+5": -14.47, "−3": 21.68}}, "rev-vdW-DF2": {"program": "VASP, shifted towards our DFT code", "charge": 5, "energy_eV": 1.02}, "agreement": {"on_the_sign": "they disagree", "spread_eV": 1.22, "spread_as_percent_of_the_mean_size": 215}}, "explaining_quantities": {"about": "These are for the first supercell, and the charges that came out stable, except those whose energy is only an estimate. Each functional relaxes from the last one's structure, and stops once it's predicted to gain under 8 meV more (16 in r²SCAN, after its first step), so distances may be a few hundredths of an Å off its own minimum, or still the last one's. One k-point can split bonds that should be equal, by as much as 6% for a soft centre in a narrow gap, and so a splitting of that size doesn't show a real distortion. A guest's move off its site may be false too. Orbitals are Kohn–Sham ones at the supercell's one k-point, which misses the band edges, and count from that functional's own valence-band top with no correction for the cell's charge, so they aren't transition levels. The nearest atoms needn't all be bonded.", "host_band_edges_on_r²SCAN's_structure_with_the_mean_potentials_aligned": {"r²SCAN": {"valence_band_top_eV": 0.0, "conduction_band_bottom_eV": 4.59}, "HSE06": {"valence_band_top_eV": -0.72, "conduction_band_bottom_eV": 4.99}}, "host_static_permittivity_in_r²SCAN_principal_values": [18.0, 76.2, 76.2], "r²SCAN": {"moments_and_shares": "within VASP's atomic spheres", "nearest_atoms_of_the_replaced_atom_Å": {"Zr": [2.08, 2.08, 2.39, 2.39]}, "by_charge": {"+5": {"nearest_atoms_Å": {"O": [1.47, 1.48, 1.48, 1.5]}, "guest_off_its_site_Å": 2.18, "largest_move_of_a_host_atom_Å": 0.8, "the_cell's_moment_μB": 0, "highest_filled_orbital": {"eV": -0.03, "percent_on_the_guest": 0}, "lowest_empty_orbital": {"eV": 4.52, "percent_on_the_guest": 0}}, "-3": {"no_atom_moved_in_this_functional": true, "nearest_atoms_Å": {"Zr": [2.11, 2.11, 2.16, 2.17]}, "guest_off_its_site_Å": 0.18, "largest_move_of_a_host_atom_Å": 0.26, "the_cell's_moment_μB": 0, "highest_filled_orbital": {"eV": 2.44, "percent_on_the_guest": 28}, "lowest_empty_orbital": {"eV": 4.78, "percent_on_the_guest": 0}}}}, "HSE06": {"moments_and_shares": "Hirshfeld's and Voronoi's, in our DFT code", "nearest_atoms_of_the_replaced_atom_Å": {"Zr": [2.07, 2.07, 2.4, 2.4]}, "by_charge": {"+5": {"nearest_atoms_Å": {"O": [1.45, 1.46, 1.47, 1.49]}, "guest_off_its_site_Å": 2.2, "largest_move_of_a_host_atom_Å": 0.78, "the_cell's_moment_μB": 0, "highest_filled_orbital": {"eV": -0.06, "percent_on_the_guest": 0}, "lowest_empty_orbital": {"eV": 5.67, "percent_on_the_guest": 0}}, "-3": {"nearest_atoms_Å": {"Zr": [2.11, 2.11, 2.16, 2.16]}, "guest_off_its_site_Å": 0.19, "largest_move_of_a_host_atom_Å": 0.27, "the_cell's_moment_μB": 0, "highest_filled_orbital": {"eV": 2.73, "percent_on_the_guest": 41}, "lowest_empty_orbital": {"eV": 5.89, "percent_on_the_guest": 1}}}}, "DD-RSH-CAM": {"moments_and_shares": "Hirshfeld's and Voronoi's, in our DFT code", "nearest_atoms_of_the_replaced_atom_Å": {"Zr": [2.06, 2.06, 2.41, 2.41]}, "by_charge": {"+5": {"nearest_atoms_Å": {"O": [1.44, 1.45, 1.47, 1.49]}, "guest_off_its_site_Å": 2.22, "largest_move_of_a_host_atom_Å": 0.77, "the_cell's_moment_μB": 0, "highest_filled_orbital": {"eV": -0.09, "percent_on_the_guest": 0}, "lowest_empty_orbital": {"eV": 6.58, "percent_on_the_guest": 0}}, "-3": {"nearest_atoms_Å": {"Zr": [2.12, 2.12, 2.17, 2.17]}, "guest_off_its_site_Å": 0.2, "largest_move_of_a_host_atom_Å": 0.28, "the_cell's_moment_μB": 0, "highest_filled_orbital": {"eV": 3.05, "percent_on_the_guest": 42}, "lowest_empty_orbital": {"eV": 6.82, "percent_on_the_guest": 1}}}}}, "structure": {"host": {"relaxed_in": "r²SCAN", "relaxed_by": "our DFT code", "origin_choice": 2, "cell": {"a": 3.601, "c": 5.227}, "sites": [["Zr", "2a", 0.75, 0.25, 0.75], ["O", "4d", 0.25, 0.25, 0.0532]], "starting_structure": "a calculated one from the Materials Project"}, "defect_in_r²SCAN": {"supercell_vectors_Å": [[3.601, 7.202, -5.227], [3.601, 7.202, 5.227], [7.202, -3.601, -5.227]], "the_16_nearest_atoms_from_the_guest_by_charge_Å": {"+5": [["O", -1.21, -0.02, 0.83], ["O", 0.01, -1.23, -0.81], ["O", 1.21, -0.02, 0.86], ["O", 0.02, 1.24, -0.84], ["O", -1.9, 0.07, -1.76], ["O", -0.02, 2.1, 1.52], ["O", 1.94, -0.01, -1.75], ["Zr", 2.02, -1.66, -0.23], ["Zr", -1.99, -1.71, -0.28], ["Zr", -1.84, 2.02, -0.08], ["Zr", 1.81, 2.06, -0.05], ["Zr", 0.01, 0.4, 2.72], ["Zr", 0.04, 0.15, -2.81], ["O", 1.55, -3.27, 1.05], ["O", -1.6, -3.28, 1.05], ["O", -1.84, 0.06, 3.49]], "-3": [["Zr", -0.01, 1.73, 1.21], ["Zr", 0.01, -1.72, 1.22], ["Zr", 1.68, -0.03, -1.37], ["Zr", -1.67, 0.03, -1.38], ["O", 0.01, 0.01, -2.67], ["O", 2.04, 1.83, -0.38], ["O", -2.05, -1.82, -0.38], ["O", 0.0, 0.0, 2.79], ["O", -2.04, 1.89, -0.37], ["O", 2.04, -1.88, -0.36], ["O", -1.8, -1.82, 2.27], ["O", 1.8, 1.83, 2.27], ["O", -1.82, 1.8, 2.28], ["O", 1.82, -1.8, 2.29], ["O", -0.02, -3.57, 0.17], ["O", 0.01, 3.58, 0.17]]}}}, "notes": {"on all the methods": ["Charges from +5 to −3 were calculated, in a supercell of 60 atoms whose images lie 9.6 Å apart. There, at one mean-value k-point, away from Γ, VASP relaxed 120 defect structures with PBEsol, and then, with r²SCAN, the best at each charge that the defect held. A relaxation stops, often at its first step in the second functional, once it is predicted to gain under 4 meV more in the first or 8 meV in the second (16 after its first step), and that gain is counted. One that runs out of steps may have up to 50 meV left. The size correction (after Kumagai and Oba) uses a static permittivity of 18 to 76 by axis. Of the structures in PBEsol, 48 began from random distortions, at charges of +5, +4, 0 and −3. Where PBEsol left other forms near the best there, the lowest few were relaxed in r²SCAN too. Last, 18 in PBEsol began from the best structure of a nearby charge, which led to a lower state at a charge of +3. That stage, with its finds carried to nearby charges, lowered the first supercell's own state by 0.12 eV at +3.", "At a charge of +5 and −3 at least one starting structure didn't settle, or moved atoms too far out for this cell, and is left out. At a charge of +5 the correction for the cell's size is 1.1 eV. It takes the charge as a point, and hasn't been tested here at so high a charge, so what rests on that state is less sure than usual.", "At a charge of +5 it has moved so far that it is really an interstitial beside a vacancy.", "Only the nearest neighbours are listed, so longer bonds may be left out.", "Every value leaves out spin–orbit coupling, which in r²SCAN hardly changes the host's gap.", "The host was relaxed with its symmetry kept. On a coarser k-mesh that both codes took, VASP's gap with the supercell's PAW files differs from our DFT code's in HSE06 by +0.002 eV (+0.0%), and in DD-RSH-CAM by +0.007 eV (+0.1%).", "DD-RSH-CAM's share of exact exchange comes from the electronic permittivity in r²SCAN, and wasn't made self-consistent. Fitted to the screening in the random-phase approximation on r²SCAN's bands, its inverse range is 1.49 Å⁻¹.", "The search can still miss a lower structure. In 91 settled defects of a random sample, twelve further random starting structures at each charge that they held lowered the least energy at some Fermi level by over 0.1 eV in 11, in r²SCAN's first supercell. The median of those falls was 0.4 eV (17% of the gap), and the largest 1.9 eV. Counting unstable charges too, 27 of 424 states fell by over 0.1 eV. This record's values include no such further random structures.", "At a charge of +3, the search's last stage replaced its earlier state, for a gain of under 0.5 eV. That earlier state could still be the lower in a larger supercell or a hybrid.", "To scale any error here, 0.1 eV is 1.8% of this crystal's gap in HSE06. The tests and other runs of ours that the methods' notes cite mostly used earlier builds of the programs."], "on r²SCAN": ["Aligned by the mean electrostatic potential, HSE06's valence-band top lies 0.72 eV below r²SCAN's, and its conduction-band bottom 0.40 eV above r²SCAN's, whose gap is 4.59 eV with the supercell's settings. Unless it is said below, a deep level stays put while those edges move, so its depth changes by that edge's shift.", "With r²SCAN, VASP also relaxed the states that are stable or nearly so in a larger supercell, of 144 atoms whose images lie 12.7 Å apart, and corrected them likewise. That changed their energies by −0.42 eV at +5, −0.12 eV at +4, +0.55 eV at +3, −0.18 eV at +2, −0.14 eV at +1, −0.17 eV at 0, −0.17 eV at −1, −0.11 eV at −2 and −0.17 eV at −3. The results include those changes, while the structures are the first cell's. Any other charge takes the change of the nearest one that was repeated. Counting from the valence-band top, the first cell alone gave (+5/−3) at 4.39 eV. A still larger cell might move the formation energy by up to as much again, either way.", "The level (+5/−3) takes more than one electron at once (negative U), and there the charge +4 lies 0.46 eV higher, +3 lies 1.42 eV higher, +2 lies 0.98 eV higher, +1 lies 0.84 eV higher, 0 lies 0.46 eV higher, −1 lies 0.59 eV higher and −2 lies 0.68 eV higher.", "At a charge of −3, it has 4 Zr at 2.11 to 2.17 Å, where O had 4 Zr at 2.07 to 2.40 Å. At a charge of +5, it has 4 O at 1.47 to 1.50 Å, where O had 4 Zr at 2.07 to 2.40 Å (of which 4 Zr are now 2.63 to 4.47 Å away), and lies 2.2 Å off the site, and 3 O atoms have moved 0.6 to 0.8 Å towards the defect's site.", "At a charge of −1 it or the atoms near it can rearrange, but the best such structure that was found misses being stable by 0.59 eV where it comes nearest: it has 1 O at 1.46 Å and 3 Zr at 2.11 to 2.28 Å, where O had 4 Zr at 2.07 to 2.40 Å (of which 1 Zr is now 2.31 Å away), and lies 0.5 Å off the site, and one O atom has moved 1.2 Å towards the defect's site.", "At a charge of +4 the defect can capture a hole from the valence-band top, which frees 4.88 eV. The atoms then move, by 3.2 amu^½ Å in mass-weighted distance, and give 1.30 eV to phonons, so the emission peaks at 3.58 eV. That relaxation includes its change of +0.09 eV from the first supercell to the larger one in r²SCAN, since that cell changed the two charges' energies unequally. Of the first supercell's 1.21 eV, 0.30 eV is the correction for the cell's size, mostly for the ions' polarisation beyond it. The motion and its forces are only those within the cell. By the forces that set off that motion, the phonons' mean energy is 51 meV, and so the Huang–Rhys factor is 25. That makes the band 0.61 eV wide at half its height in the cold, and 0.70 eV at 300 K. The two states' parabolas cross 2.5 eV up, which is the classical barrier to capture without light. Any error in HSE06's gap passes into these energies. This capture is at the level (+5/+4), 4.88 eV above the valence-band top and 0.83 eV below the conduction-band bottom. That isn't among the levels above, since the state at a charge of +4 misses being stable by 0.46 eV where it comes nearest. In that state, with one unpaired electron and 69% of the atoms' spin on two Zr, it has 4 O at 1.47 to 1.49 Å, where O had 4 Zr at 2.07 to 2.40 Å (of which 4 Zr are now 2.64 to 4.35 Å away), and lies 2.3 Å off the site, and 3 O atoms have moved 0.6 to 0.7 Å towards the defect's site. Stiff modes rule the phonons' mean energy, so the Huang–Rhys factor is a lower bound. The hole is taken from its band's edge, though by this method it first traps itself in this crystal, by 0.48 eV, which would lower the zero-phonon line by as much. In our tests of an earlier version of this method in GaN, emission peaks were 0.15 to 0.9 eV too low, or 4 to 26% of its gap.", "With the Fermi level at the valence-band top, the formation energy is −7.51 eV at a charge of +3. By these runs that charge is never stable.", "O₂ is taken as no richer than at 1000 K and 1 bar, and all else is at 0 K. With the Fermi level less than 3.55 eV above the valence-band top its energy is below zero, so it would form until it had pushed the Fermi level back.", "HSE06 often makes so wide a gap too narrow, by a few tenths of an eV or, in the widest, by over 2 eV, so levels may lie further from one edge or both than is given, and one just inside the true gap may be missed. The edges' error also passes into the formation energies of charged states, and of those with a shallow or localised carrier.", "The chemical potentials rest on energies at 0 K in r²SCAN, by our DFT code, of the elements, the host and any competing phases, each relaxed within its symmetry and searched for lower magnetic states in small cells. Those phases were picked from lists of known and predicted crystals by earlier calculations and learned potentials' estimates, so one may have been missed. Unmeasured cells that seem to be only the host with a little of the guest weren't counted.", "The formation energy depends only on the difference between the two chemical potentials, and other pairs may give the same."], "on HSE06": ["Our DFT code then relaxed the perfect cell and nine of the defect's structures in HSE06, on the same lattice. The perfect cell's atoms moved by up to 0.02 Å, which gained 0.02 eV, and the defect's structures were given the same moves beforehand. The valence-band top and the gap of 5.71 eV are HSE06's by our DFT code for the crystal's own cell, whose atoms were relaxed likewise, but on a k-mesh and with its symmetry kept. That hardly changed the gap.", "At each structure's end our DFT code searched for a lower electronic state, with the net spin free. The atoms were held in that search, so it can miss a state that is lower only once they have moved. For the states that count it found none more than 0.03 eV lower.", "With r²SCAN, VASP also relaxed the states that are stable or nearly so in a larger supercell, of 144 atoms whose images lie 12.7 Å apart, and corrected them likewise. That changed their energies by −0.42 eV at +5, −0.12 eV at +4, +0.55 eV at +3, −0.18 eV at +2, −0.14 eV at +1, −0.17 eV at 0, −0.17 eV at −1, −0.11 eV at −2 and −0.17 eV at −3. HSE06 wasn't run in that cell, and its energies at those charges are given the same changes. Any other charge takes the change of the nearest one that was repeated.", "As the Fermi level rises through the gap, the defect's charge goes from +5 to −3. (+5/−3) lies 4.52 eV above the valence-band top and 1.19 eV below the conduction-band bottom. It takes more than one electron at once (negative U), and there the charge +4 lies 0.42 eV higher, +3 lies 1.42 eV higher, +2 lies 1.15 eV higher, +1 lies 0.91 eV higher, 0 lies 0.59 eV higher, −1 lies 0.60 eV higher and −2 lies 0.80 eV higher.", "Counting from the valence-band top, the study from r²SCAN's energies, in the same gap, has (+5/−3) at 4.42 eV.", "At a charge of −3, it has 4 Zr at 2.11 to 2.16 Å, where O had 4 Zr at 2.07 to 2.41 Å. At a charge of +5, it has 4 O at 1.45 to 1.49 Å, where O had 4 Zr at 2.07 to 2.41 Å (of which 4 Zr are now 2.63 to 4.49 Å away), and lies 2.2 Å off the site, and 3 O atoms have moved 0.6 to 0.8 Å towards the defect's site.", "At a charge of −1 it can rearrange, but the best such structure that was found misses being stable by 0.60 eV where it comes nearest: it has 1 O at 1.45 Å and 3 Zr at 2.11 to 2.28 Å, where O had 4 Zr at 2.07 to 2.41 Å (of which 1 Zr is now 2.31 Å away), and lies 0.4 Å off the site, and one O atom has moved 1.2 Å towards the defect's site.", "The defect's own relaxation in HSE06 gained 0.03 eV at +5, 0.03 eV at +4, 0.04 eV at +3, 0.02 eV at +2, 0.03 eV at +1, 0.02 eV at 0, 0.02 eV at −1, 0.01 eV at −2 and 0.02 eV at −3.", "The following capture's numbers are only for information, and aren't settled, since one of its two states isn't counted as stable. At a charge of +4 the defect can capture a hole from the valence-band top, which frees 4.94 eV. The atoms then move, by 3.1 amu^½ Å in mass-weighted distance, and give 1.20 eV to phonons, so the emission peaks at 3.73 eV. That relaxation includes its change of +0.09 eV from the first supercell to the larger one in r²SCAN, since that cell changed the two charges' energies unequally. Of the first supercell's 1.11 eV, 0.28 eV is the correction for the cell's size, mostly for the ions' polarisation beyond it. The motion and its forces are only those within the cell. By the forces that set off that motion, the phonons' mean energy is 53 meV, and so the Huang–Rhys factor is 23. That makes the band 0.59 eV wide at half its height in the cold, and 0.68 eV at 300 K. The two states' parabolas cross 2.9 eV up, which is the classical barrier to capture without light. Any error in HSE06's gap passes into these energies. This capture is at the level (+5/+4), 4.94 eV above the valence-band top and 0.77 eV below the conduction-band bottom. That isn't among the levels above, since the state at a charge of +4 misses being stable by 0.42 eV where it comes nearest. In that state, with one unpaired electron and 62% of the atoms' spin on two Zr, it has 4 O at 1.45 to 1.49 Å, where O had 4 Zr at 2.07 to 2.41 Å (of which 4 Zr are now 2.65 to 4.38 Å away), and lies 2.3 Å off the site, and 4 O atoms have moved 0.6 to 0.7 Å off their sites.", "HSE06 often makes so wide a gap too narrow, by a few tenths of an eV or, in the widest, by over 2 eV, so levels may lie further from one edge or both than is given, and one just inside the true gap may be missed."], "on DD-RSH-CAM": ["Our DFT code then relaxed the perfect cell and nine of the defect's structures in DD-RSH-CAM, on the same lattice. The perfect cell's atoms moved by up to 0.03 Å, which gained 0.08 eV, and the defect's structures were given the same moves beforehand. The valence-band top and the gap of 6.64 eV are DD-RSH-CAM's by our DFT code for the crystal's own cell, whose atoms were relaxed likewise, but on a k-mesh and with its symmetry kept. That widened the gap by 0.03 eV. DD-RSH-CAM's share of exact exchange falls from 100% at short range to 20% at long range, which is the inverse of the crystal's electronic permittivity, and is half way between at 0.3 Å. Where a band edge is made of d levels whose shell isn't full, DD-RSH-CAM's gap can be far too wide: by 1 to 3 eV in the monoxides from MnO to NiO (Liu et al., 2020, J. Phys.: Condens. Matter 32, 015502). In our tests it is 0.7 eV too wide in TiO₂, whose shell is empty, and in LiCoO₂, whose cobalt has no moment, it is 6.5 eV where HSE06 gives 4.2.", "At each structure's end our DFT code searched for a lower electronic state, with the net spin free. The atoms were held in that search, so it can miss a state that is lower only once they have moved. For the states that count it found none more than 0.03 eV lower.", "With r²SCAN, VASP also relaxed the states that are stable or nearly so in a larger supercell, of 144 atoms whose images lie 12.7 Å apart, and corrected them likewise. That changed their energies by −0.42 eV at +5, −0.12 eV at +4, +0.55 eV at +3, −0.18 eV at +2, −0.14 eV at +1, −0.17 eV at 0, −0.17 eV at −1, −0.11 eV at −2 and −0.17 eV at −3. DD-RSH-CAM wasn't run in that cell, and its energies at those charges are given the same changes. Any other charge takes the change of the nearest one that was repeated.", "As the Fermi level rises through the gap, the defect's charge goes from +5 to −3. (+5/−3) lies 5.16 eV above the valence-band top and 1.48 eV below the conduction-band bottom. It takes more than one electron at once (negative U), and there the charge +4 lies 0.36 eV higher, +3 lies 1.40 eV higher, +2 lies 1.27 eV higher, +1 lies 1.03 eV higher, 0 lies 0.61 eV higher, −1 lies 0.63 eV higher and −2 lies 0.85 eV higher.", "Counting from the valence-band top, the study from r²SCAN's energies, in HSE06's gap of 5.7 eV, has (+5/−3) at 4.42 eV. That puts (+5/−3) 1.29 eV below HSE06's conduction-band bottom.", "At a charge of −3, it has 4 Zr at 2.12 to 2.17 Å, where O had 4 Zr at 2.06 to 2.42 Å. At a charge of +5, it has 4 O at 1.44 to 1.49 Å, where O had 4 Zr at 2.06 to 2.42 Å (of which 4 Zr are now 2.64 to 4.51 Å away), and lies 2.2 Å off the site, and 3 O atoms have moved 0.6 to 0.8 Å towards the defect's site.", "At a charge of −1 it can rearrange, but the best such structure that was found misses being stable by 0.63 eV where it comes nearest: it has 1 O at 1.45 Å and 3 Zr at 2.11 to 2.30 Å, where O had 4 Zr at 2.06 to 2.42 Å (of which 1 Zr is now 2.33 Å away), and lies 0.5 Å off the site, and one O atom has moved 1.1 Å towards the defect's site.", "The defect's own relaxation in DD-RSH-CAM gained 0.09 eV at +5, 0.08 eV at +4, 0.10 eV at +3, 0.08 eV at +2, 0.07 eV at +1, 0.05 eV at 0, 0.07 eV at −1, 0.03 eV at −2 and 0.04 eV at −3.", "The following capture's numbers are only for information, and aren't settled, since one of its two states isn't counted as stable. At a charge of +4 the defect can capture a hole from the valence-band top, which frees 5.52 eV. The atoms then move, by 3.2 amu^½ Å in mass-weighted distance, and give 1.28 eV to phonons, so the emission peaks at 4.23 eV. That relaxation includes its change of +0.09 eV from the first supercell to the larger one in r²SCAN, since that cell changed the two charges' energies unequally. Of the first supercell's 1.19 eV, 0.29 eV is the correction for the cell's size, mostly for the ions' polarisation beyond it. The motion and its forces are only those within the cell. By the forces that set off that motion, the phonons' mean energy is 55 meV, and so the Huang–Rhys factor is 23. That makes the band 0.63 eV wide at half its height in the cold, and 0.71 eV at 300 K. The two states' parabolas cross 3.5 eV up, which is the classical barrier to capture without light. Any error in DD-RSH-CAM's gap passes into these energies. This capture is at the level (+5/+4), 5.52 eV above the valence-band top and 1.12 eV below the conduction-band bottom. That isn't among the levels above, since the state at a charge of +4 misses being stable by 0.36 eV where it comes nearest. In that state, with one unpaired electron and 61% of the atoms' spin on two Zr, it has 4 O at 1.44 to 1.49 Å, where O had 4 Zr at 2.06 to 2.42 Å (of which 4 Zr are now 2.65 to 4.40 Å away), and lies 2.3 Å off the site, and 4 O atoms have moved 0.6 to 0.7 Å off their sites."]}, "run_times": ["HSE06 single point, with a search for lower states, in our DFT code, 2 runs (60 atoms): 125 to 186 s each on 8 vCPUs (AMD EPYC, Intel Xeon).", "HSE06 relaxation, with a search for lower states, in our DFT code, 11 runs (60 atoms): 112 to 1,390 s each on 8 vCPUs (AMD EPYC, Intel Xeon).", "HSE06 band edges of the host in our DFT code (6 atoms): 7 s on 16 vCPUs (AMD EPYC).", "HSE06 relaxation of the host's own cell in our DFT code (6 atoms): 18 s on 8 vCPUs (AMD EPYC).", "HSE06 band edges of the host in our DFT code (6 atoms): 16 s on 8 vCPUs (AMD EPYC).", "DD-RSH-CAM single point, with a search for lower states, in our DFT code, 2 runs (60 atoms): 155 to 276 s each on 8 vCPUs (AMD EPYC, Intel Xeon).", "DD-RSH-CAM relaxation, with a search for lower states, in our DFT code, 11 runs (60 atoms): 160 to 2,535 s each on 8 vCPUs (AMD EPYC, Intel Xeon).", "DD-RSH-CAM band edges of the host in our DFT code (6 atoms): 8 s on 16 vCPUs (AMD EPYC).", "DD-RSH-CAM relaxation of the host's own cell in our DFT code (6 atoms): 31 s on 8 vCPUs (Intel Xeon).", "DD-RSH-CAM band edges of the host in our DFT code (6 atoms): 13 s on 8 vCPUs (AMD EPYC).", "HSE06 single point of a reference in our DFT code, 2 runs (2 to 12 atoms): 10 to 20 s each on 8 vCPUs (AMD EPYC).", "r²SCAN single point, with a search for lower states, in our DFT code, 3 runs (60 atoms): 39 to 95 s each on 8 vCPUs (AMD EPYC, Intel Xeon).", "r²SCAN single point of a reference in our DFT code, 2 runs (2 to 12 atoms): 4 to 9 s each on 8 vCPUs (AMD EPYC)."]}